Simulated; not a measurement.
{"material": "amorphous SiO₂/largely crystalline HfO₂ with an oxide layer of 75% Ta and 25% Pr", "family": "dipole layers between amorphous silica and largely crystalline hafnia", "design": {"dopant": "Pr", "codopant": "Ta", "share": 75}, "added_cations_1e14_per_cm2": {"Pr": 1.81, "Ta": 5.44}, "method": "Learned potentials made this structure. NEP89 quenched the two films, and PET-MAD relaxed them, and then, with every mass set to 25 u, melted the middle of the stack at 5000 K, held it at 3200 K for 4.5 ps, cooled it to 1400 K in 9 ps and then to 100 K, and relaxed it. r²SCAN in our DFT code at 500 eV (PAW, Γ point, dipole correction) then relaxed it for up to 12 steps, towards 0.12 eV/Å. Atoms tagged 0 stayed where the potentials put them, and those tagged 2 moved as one body. The undoped stacks' and crystalline oxides' values were calculated beforehand in our DFT code, with the same PAW files. A threshold shift is the vacuum step of a blank, which is the same stack with a layer of HfO₂, less this stack's. The learned potential is poor for open 4f shells, so it melted La in place of Pr, and only the DFT relaxation tells the two apart. There Pr is trivalent, with its 4f electrons held in the core, so their levels are left out of the gap.", "check_against_measurements": "This method missed its check: for six elements, differences between mean shifts were 0.32 V off, where 0.25 was allowed and predicting no change gives 0.44. That supports a large change's direction, and not its size. The other quantities are unchecked. No measured shift was compared for Pr.", "limits": "There is no silicon channel, gate metal or fixed charge, and the layer was put at the interface by hand. The potentials have no explicit long-range electrostatics. PET-MAD's energies favour large dipoles more than r²SCAN's do, so it probably exaggerates differences between layers. The slab's free faces can set its gap. The melt's height is fixed by an assumed volume for each oxide, which the added thickness mostly repeats.", "note": "This is one small glass. Its step scatters from glass to glass by 0.6 to 1.2 V, depending on the layer, so only the mean of many is a prediction. A state's shares are as our DFT code divides it among the atoms, and another division would give other shares.", "caution": "Some of these results are doubtful; see the notes after them.", "zero_of_the_shifts": "The blank only adds HfO₂ to HfO₂, which should shift nothing, yet its vacuum step lies 0.26 ± 0.05 V from that of the stack with no layer, for an unknown cause. So the zero of these shifts is unsure by about that much, and those from the blank were mostly more negative than the measured ones. This layer's mean shift is negative from the blank and positive from the stack with no layer, so the calculation doesn't show which way it moves a threshold.", "threshold_shift_of_all_cells_V": {"mean": -0.26, "standard_error": 0.074, "cells": 127, "mean_from_the_stack_with_no_layer": 0.009}, "r2SCAN": {"vacuum_step_hafnia_less_silica_eV": -1.312, "slab_gap_eV": 4.058, "highest_filled_state_shares": {"O": 0.94, "Si": 0.03, "Hf": 0.0, "Pr": 0.0, "Ta": 0.01}, "lowest_empty_state_shares": {"O": 0.34, "Si": 0.01, "Hf": 0.06, "Pr": 0.01, "Ta": 0.57}, "threshold_shift_V": 0.344, "largest_force_left_eV_per_angstrom": 0.105, "dopants": {"Pr": {"effective_coordination_number": 3.8, "oxygen_bond_angstrom": 2.32, "share_of_its_oxygens_on_Si": 0.44, "share_of_its_oxygens_on_Hf": 0.11}, "Ta": {"effective_coordination_number": 4.99, "oxygen_bond_angstrom": 1.93, "share_of_its_oxygens_on_Si": 0.3, "share_of_its_oxygens_on_Hf": 0.44}}, "Si_O_Si_bridges": 42, "oxygens_on_one_Si": 12, "O_O_bonds": 0}, "structure_from_the_learned_potentials": {"cell_angstrom": [10.5, 10.5, 30.0], "elements": "O O O Si O O Si O O Si Si Si O O Si Si O Si O Si O Si Si Si O O Si O Si O O O Si Si O O Si O O Si O O Si O O O O O O O O O O Si O Si Si O O Si O O O O O O O O Si O O O O Hf Hf O O O O O O O O Hf Hf O O Hf O O O Hf O O O O Hf Hf O O O O Hf O Hf O O O Hf O Hf Hf O O O O O Hf Hf Hf O O O Hf Hf O O Hf O Hf O O O Hf O Hf O O O O Hf O Hf O O Pr O O Ta Ta Ta Pr O O O O O O O O O O Ta O O Ta O O Ta O", "tags": "01101111001111000100001000001101110101111011110100001100111001111000101021211221222121121211111111222211122221221211122112212211122222112112221111111111111111111111111111", "positions_angstrom": [[9.99, 1.163, 5.523], [7.362, 1.09, 11.322], [5.006, 8.679, 13.976], [6.334, 0.602, 7.313], [10.37, 8.124, 9.445], [8.527, 6.702, 14.126], [8.966, 6.712, 17.311], [0.548, 9.71, 11.343], [8.33, 4.993, 8.016], [7.31, 4.896, 9.28], [0.107, 1.742, 9.413], [4.443, 8.506, 10.105], [8.38, 9.309, 10.552], [0.08, 2.827, 10.641], [10.016, 8.405, 7.904], [2.273, 7.023, 7.133], [2.165, 5.665, 6.235], [8.764, 8.125, 13.41], [5.89, 4.426, 8.599], [10.462, 2.546, 6.312], [2.137, 4.033, 8.305], [7.879, 7.685, 6.09], [5.676, 6.232, 11.227], [8.198, 4.75, 6.399], [9.816, 9.944, 7.403], [5.176, 10.099, 6.761], [4.969, 8.501, 6.983], [7.59, 0.715, 6.295], [3.603, 4.513, 12.11], [6.818, 6.199, 10.081], [8.616, 7.689, 7.527], [3.619, 2.934, 12.368], [9.86, 4.275, 10.896], [9.854, 8.72, 10.835], [2.608, 6.528, 8.658], [5.167, 4.806, 11.752], [9.007, 10.452, 6.078], [9.672, 4.507, 12.535], [4.344, 7.009, 10.72], [7.867, 0.27, 10.042], [2.626, 0.58, 11.997], [3.49, 7.952, 6.539], [5.937, 8.598, 12.71], [9.593, 7.711, 12.069], [9.267, 0.921, 9.603], [3.059, 5.348, 13.395], [8.546, 9.016, 5.326], [8.315, 4.148, 10.341], [6.987, 0.029, 8.678], [0.841, 7.789, 7.182], [8.214, 6.169, 5.556], [1.482, 3.083, 5.952], [5.429, 9.221, 11.241], [3.062, 1.647, 13.116], [6.249, 7.796, 6.245], [5.566, 3.624, 7.2], [1.936, 5.202, 9.452], [7.474, 9.138, 13.11], [1.466, 0.87, 9.594], [2.477, 4.132, 6.72], [10.492, 2.224, 7.895], [6.623, 1.867, 14.187], [0.657, 9.14, 17.564], [3.012, 9.291, 10.109], [6.328, 7.035, 12.445], [5.664, 2.043, 7.513], [4.088, 3.887, 6.572], [4.992, 8.235, 8.572], [1.945, 10.341, 10.754], [6.736, 4.058, 6.152], [0.358, 5.282, 10.02], [9.41, 3.754, 5.969], [3.574, 0.413, 22.66], [6.308, 2.134, 19.175], [2.162, 5.669, 23.145], [4.93, 2.25, 20.75], [5.131, 7.044, 18.706], [8.782, 2.171, 24.624], [8.784, 9.167, 24.626], [2.44, 5.726, 20.937], [1.046, 0.42, 22.86], [6.298, 3.921, 22.86], [0.724, 9.17, 24.672], [6.308, 5.586, 19.295], [10.078, 0.419, 24.252], [7.637, 5.649, 20.969], [2.319, 3.901, 19.147], [2.162, 9.169, 23.145], [8.671, 5.398, 16.38], [8.783, 5.671, 24.627], [10.43, 6.581, 17.908], [9.024, 3.848, 20.425], [8.159, 1.259, 18.763], [4.06, 0.93, 14.185], [2.467, 7.526, 18.964], [1.908, 2.167, 17.254], [3.959, 7.413, 20.496], [1.297, 5.791, 19.061], [8.826, 7.414, 22.667], [3.532, 9.167, 24.618], [8.826, 0.415, 22.669], [0.724, 2.17, 24.673], [8.864, 0.568, 20.529], [6.634, 2.317, 16.968], [1.169, 2.003, 19.367], [6.298, 0.422, 22.859], [3.573, 3.917, 22.662], [1.045, 3.919, 22.857], [4.826, 7.419, 24.247], [6.477, 10.15, 15.913], [7.414, 9.17, 23.152], [2.16, 2.17, 23.144], [4.983, 9.056, 20.788], [5.972, 2.17, 24.673], [2.465, 9.157, 21.012], [10.182, 5.482, 20.337], [10.179, 2.261, 20.834], [4.825, 0.418, 24.245], [10.078, 3.919, 24.251], [8.676, 2.69, 17.159], [7.564, 2.191, 21.0], [1.047, 7.419, 22.859], [6.299, 7.421, 22.861], [3.742, 3.906, 20.651], [4.826, 3.919, 24.246], [5.972, 5.669, 24.674], [8.851, 8.166, 16.572], [3.463, 3.87, 17.33], [7.969, 6.812, 18.657], [7.412, 2.171, 23.151], [3.531, 2.168, 24.615], [3.533, 5.671, 24.616], [0.726, 5.668, 24.671], [10.078, 7.419, 24.251], [3.902, 10.467, 16.462], [8.887, 7.326, 20.545], [3.575, 7.415, 22.66], [2.385, 2.195, 21.005], [2.528, 0.32, 19.111], [8.823, 3.918, 22.669], [7.413, 5.67, 23.153], [5.972, 9.172, 24.673], [4.058, 0.294, 20.524], [1.215, 10.316, 15.45], [7.63, 3.936, 18.857], [8.409, 1.117, 13.273], [5.304, 0.515, 18.936], [2.773, 7.621, 15.462], [9.427, 5.009, 14.452], [2.58, 5.875, 15.217], [5.638, 1.238, 15.616], [4.932, 8.415, 16.253], [0.093, 0.191, 19.578], [4.966, 3.958, 18.756], [9.058, 3.245, 15.104], [10.122, 3.233, 18.499], [9.289, 0.834, 16.383], [8.068, 9.172, 20.872], [2.732, 4.813, 10.785], [0.128, 8.127, 20.23], [4.111, 2.516, 16.084], [1.963, 5.206, 17.041], [10.039, 9.665, 16.13], [9.613, 9.256, 14.249], [4.197, 5.252, 15.995], [2.54, 1.099, 15.793], [1.898, 2.069, 14.186], [0.632, 5.48, 14.793], [1.395, 9.192, 19.319], [5.007, 5.584, 20.836]]}, "structure_after_r2SCAN": {"cell_angstrom": [10.5, 10.5, 30.0], "elements": "O O O Si O O Si O O Si Si Si O O Si Si O Si O Si O Si Si Si O O Si O Si O O O Si Si O O Si O O Si O O Si O O O O O O O O O O Si O Si Si O O Si O O O O O O O O Si O O O O Hf Hf O O O O O O O O Hf Hf O O Hf O O O Hf O O O O Hf Hf O O O O Hf O Hf O O O Hf O Hf Hf O O O O O Hf Hf Hf O O O Hf Hf O O Hf O Hf O O O Hf O Hf O O O O Hf O Hf O O Pr O O Ta Ta Ta Pr O O O O O O O O O O Ta O O Ta O O Ta O", "tags": "01101111001111000100001000001101110101111011110100001100111001111000101021211221222121121211111111222211122221221211122112212211122222112112221111111111111111111111111111", "positions_angstrom": [[9.99, 1.163, 5.523], [7.362, 1.094, 11.298], [4.958, 8.623, 13.946], [6.334, 0.602, 7.313], [10.371, 8.106, 9.432], [8.469, 6.628, 14.032], [9.008, 6.628, 17.124], [0.525, 9.664, 11.336], [8.33, 4.993, 8.016], [7.31, 4.896, 9.28], [0.119, 1.703, 9.39], [4.414, 8.463, 10.09], [8.368, 9.307, 10.536], [0.128, 2.817, 10.584], [10.016, 8.405, 7.904], [2.273, 7.023, 7.133], [2.165, 5.665, 6.235], [8.698, 8.044, 13.306], [5.89, 4.426, 8.599], [10.462, 2.546, 6.312], [2.137, 4.033, 8.305], [7.879, 7.685, 6.09], [5.695, 6.208, 11.184], [8.198, 4.75, 6.399], [9.816, 9.944, 7.403], [5.176, 10.099, 6.761], [4.969, 8.501, 6.983], [7.59, 0.715, 6.295], [3.676, 4.421, 12.005], [6.865, 6.221, 10.064], [8.616, 7.689, 7.527], [3.745, 2.833, 12.198], [9.88, 4.253, 10.808], [9.828, 8.689, 10.81], [2.608, 6.528, 8.658], [5.23, 4.752, 11.657], [9.007, 10.452, 6.078], [9.702, 4.5, 12.425], [4.351, 6.957, 10.681], [7.865, 0.273, 10.033], [2.629, 0.525, 11.903], [3.49, 7.952, 6.539], [5.884, 8.563, 12.687], [9.53, 7.62, 11.973], [9.271, 0.908, 9.598], [3.109, 5.22, 13.296], [8.546, 9.016, 5.326], [8.324, 4.113, 10.299], [6.987, 0.029, 8.678], [0.841, 7.789, 7.182], [8.214, 6.169, 5.556], [1.482, 3.083, 5.952], [5.376, 9.192, 11.228], [3.132, 1.596, 12.979], [6.249, 7.796, 6.245], [5.566, 3.624, 7.2], [1.944, 5.201, 9.434], [7.429, 9.089, 13.061], [1.447, 0.788, 9.536], [2.477, 4.132, 6.72], [10.492, 2.224, 7.895], [6.622, 1.596, 14.125], [0.786, 9.031, 17.296], [2.958, 9.192, 10.07], [6.292, 7.002, 12.43], [5.664, 2.043, 7.513], [4.088, 3.887, 6.572], [4.992, 8.235, 8.572], [1.916, 10.265, 10.702], [6.736, 4.058, 6.152], [0.364, 5.285, 9.964], [9.41, 3.754, 5.969], [3.65, 0.29, 22.415], [6.363, 2.019, 18.961], [2.238, 5.547, 22.9], [5.002, 2.141, 20.539], [5.18, 6.92, 18.453], [8.858, 2.048, 24.379], [8.86, 9.044, 24.38], [2.502, 5.614, 20.698], [1.123, 0.298, 22.614], [6.374, 3.799, 22.615], [0.801, 9.048, 24.426], [6.364, 5.471, 19.072], [10.154, 0.297, 24.007], [7.698, 5.528, 20.735], [2.378, 3.783, 18.934], [2.239, 9.047, 22.9], [8.67, 5.298, 16.233], [8.859, 5.549, 24.382], [10.465, 6.485, 17.731], [9.086, 3.726, 20.195], [8.22, 1.153, 18.542], [4.074, 0.826, 14.058], [2.528, 7.405, 18.715], [1.905, 2.064, 17.056], [4.008, 7.304, 20.259], [1.34, 5.668, 18.85], [8.902, 7.292, 22.422], [3.609, 9.045, 24.373], [8.902, 0.292, 22.424], [0.8, 2.048, 24.428], [8.929, 0.445, 20.282], [6.676, 2.198, 16.793], [1.221, 1.89, 19.137], [6.375, 0.3, 22.614], [3.649, 3.794, 22.416], [1.121, 3.797, 22.612], [4.902, 7.297, 24.001], [6.452, 9.938, 15.963], [7.49, 9.048, 22.907], [2.237, 2.048, 22.899], [5.032, 8.949, 20.51], [6.048, 2.047, 24.428], [2.526, 9.03, 20.77], [10.238, 5.363, 20.13], [10.244, 2.132, 20.607], [4.902, 0.296, 24.0], [10.154, 3.796, 24.006], [8.703, 2.606, 16.953], [7.633, 2.067, 20.766], [1.124, 7.296, 22.614], [6.375, 7.299, 22.616], [3.816, 3.79, 20.417], [4.902, 3.797, 24.001], [6.049, 5.547, 24.429], [8.925, 8.079, 16.389], [3.518, 3.781, 17.123], [7.999, 6.728, 18.447], [7.489, 2.048, 22.906], [3.607, 2.045, 24.37], [3.609, 5.548, 24.371], [0.802, 5.546, 24.426], [10.154, 7.296, 24.006], [3.847, 10.328, 16.298], [8.953, 7.21, 20.316], [3.651, 7.293, 22.415], [2.463, 2.067, 20.761], [2.577, 0.206, 18.883], [8.899, 3.796, 22.424], [7.489, 5.548, 22.908], [6.048, 9.049, 24.428], [4.103, 0.194, 20.283], [1.208, 10.268, 15.143], [7.676, 3.827, 18.634], [8.487, 1.006, 13.228], [5.327, 0.429, 18.682], [2.706, 7.537, 15.319], [9.404, 4.944, 14.306], [2.548, 5.795, 15.065], [5.641, 1.017, 15.557], [4.834, 8.253, 16.214], [0.142, 0.072, 19.315], [5.021, 3.85, 18.542], [9.046, 3.145, 14.901], [10.162, 3.142, 18.291], [9.319, 0.748, 16.158], [8.134, 9.049, 20.644], [2.753, 4.767, 10.737], [0.187, 8.021, 19.998], [4.166, 2.371, 15.98], [1.947, 5.058, 16.844], [10.096, 9.584, 15.928], [9.604, 9.186, 14.071], [4.205, 5.219, 15.867], [2.547, 1.008, 15.597], [1.978, 2.086, 14.028], [0.602, 5.456, 14.64], [1.45, 9.076, 19.076], [5.07, 5.485, 20.606]]}, "notes_on_the_results": {"known_limit": "Where our DFT code holds a lanthanide's 4f shell in the core, it uses pslibrary's PAW files with an added f projector. That projector was set by agreement with VASP, so a repeat in VASP isn't wholly independent. "}, "run_times": ["melt and quench of 2 cells with the learned potential PET-MAD, 64 runs (170 atoms): 3,091 to 5,997 s each on 4 vCPUs (AMD EPYC, Intel Xeon).", "r²SCAN relaxation in our DFT code, 128 runs (170 atoms): 136 to 836 s each on 16 vCPUs (AMD EPYC, Intel Xeon).", "HSE06 single point in our DFT code, 4 runs (170 atoms): 491 to 578 s each on 16 vCPUs (AMD EPYC)."]}